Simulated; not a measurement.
{"formula": "Ti2MoPt", "space_group": "Fm-3m", "property": "relaxed structure and formation energy", "method": {"name": "r²SCAN", "program": "dft", "known_error": "On alloys and other crystals with few anions or none in our tests, it missed measured formation enthalpies by 0.05 eV per atom and volumes by 1.5% on average. Its competing phases and elements may have used any of our builds. Put on one zero, their energies agreed within 0.13 meV per atom in nine of ten, but about one magnetic run in fifty ended in another state."}, "notes": ["A learned potential took the relaxation's first steps, and DFT finished it. No distortion of lower symmetry was looked for, except any that an order of spins or orbitals brings, so the crystal may be unstable against one.", "The values with spin–orbit coupling rest on a further run, with no atom moved. All the others leave it out.", "The hull is built from a list of measured and predicted phases of these elements, in the same method. Most of those were relaxed by a learned potential and then loosely by DFT, which in a few left the potential's cell as it was.", "In our tests the cohesive energies of 22 transition metals missed by 0.4 eV per atom on average, and a compound carries its elements' errors in proportion.", "The states at the Fermi level are averaged over about 0.1 eV.", "The formation energy is relative to ω-Ti (lower in r²SCAN than its usual form), bcc Mo and fcc Pt.", "Our list of phases has no other structure of this formula, so none was compared.", "The relaxed crystal is itself among the listed phases, one from the Materials Project."], "values": {"formation_energy_eV_per_atom": -0.699, "energy_above_hull_meV_per_atom": 0, "cohesive_energy_eV_per_atom": 5.87, "band_gap_eV": 0.0, "states_at_fermi_level_per_eV_per_atom": 0.35, "unenhanced_sommerfeld_coefficient_mJ_per_K2_per_mol_of_atoms": 0.83, "density_g_per_cm3": 10.48, "volume_Å3_per_atom": 15.32, "magnetic_order": "none", "formation_energy_with_spin_orbit_eV_per_atom": -0.704, "band_gap_with_spin_orbit_eV": 0.0, "states_at_fermi_level_with_spin_orbit_per_eV_per_atom": 0.19, "dimensions_of_bonding": 3, "is_polar": false, "nearest_neighbours_Å": {"Ti–Mo": 2.71, "Ti–Pt": 2.71}, "neighbours": {"Ti": "4 Pt at 2.71 Å, 4 Mo at 2.71 Å and 6 Ti at 3.13 Å", "Mo": "8 Ti at 2.71 Å and 6 Pt at 3.13 Å", "Pt": "8 Ti at 2.71 Å and 6 Mo at 3.13 Å"}, "lowest_mixture_of_other_formulas": [{"formula": "Ti5Pt3", "space_group": "P-4m2", "share_of_atoms": 0.625, "formation_energy_eV_per_atom": -0.866, "structure_is_by_analogy": true}, {"formula": "TiMo4", "space_group": "R-3m", "share_of_atoms": 0.312, "formation_energy_eV_per_atom": -0.137, "structure_is_from": "OQMD"}, {"formula": "Ti3Pt", "space_group": "Pm-3n", "share_of_atoms": 0.062, "formation_energy_eV_per_atom": -0.694, "structure_is_from": "the Materials Project"}], "energy_above_that_mixture_meV_per_atom": -72}, "structure": {"cell": {"a": 6.258}, "sites": [["Ti", "8c", 0.25, 0.25, 0.25], ["Mo", "4a", 0, 0, 0], ["Pt", "4b", 0.5, 0.5, 0.5]], "relaxed_in": "r²SCAN", "before_relaxation": {"source": "a calculated one from the Open Quantum Materials Database", "space_group": "Fm-3m", "cell": {"a": 6.269}, "sites": [["Ti", "8c", 0.25, 0.25, 0.25], ["Mo", "4a", 0, 0, 0], ["Pt", "4b", 0.5, 0.5, 0.5]]}}, "notes_on_the_results": {"notes": ["No lower state came from starting with parallel spins."]}, "run_times": {"relaxation_and_ground_state": ["The learned potential PET-MAD, first guess at the structure, which DFT may not use (4 atoms): 12 s on 4 vCPUs (AMD EPYC).", "r²SCAN single point (4 atoms, 5×5×5 k-mesh, spin-polarised): 5 s on 4 vCPUs (Intel Xeon).", "r²SCAN relaxation (4 atoms, 9×9×9 k-mesh, 4 steps): 9 s on 4 vCPUs (AMD EPYC).", "r²SCAN single point, 3 runs (4 atoms, 8×8×8 k-mesh, light settings): from 5 s to 6 s (spin-polarised) on 4 vCPUs (AMD EPYC), summing to 16 s.", "r²SCAN relaxation (4 atoms, 15×15×15 k-mesh, 4 steps): 10 s on 4 vCPUs (AMD EPYC).", "r²SCAN single point with band energies (4 atoms, 9×9×9 k-mesh, bands at 132 k-points): 7 s on 4 vCPUs (AMD EPYC).", "r²SCAN single point with density of states (4 atoms, 13×13×13 k-mesh): 9 s on 4 vCPUs (AMD EPYC).", "r²SCAN+SOC single point with density of states (4 atoms, 13×13×13 k-mesh): 8 s on 16 vCPUs (AMD EPYC).", "Together these used 6.7 vCPU-minutes."]}}